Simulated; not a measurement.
{"formula": "KNaBeI4", "space_group": "P2_1/m", "property": "electric field gradients and quadrupole couplings", "method": {"name": "r²SCAN+rVV10", "program": "dft", "known_error": "In our tests on 74 crystals, 83 quadrupole couplings of various elements lay typically 10% from the measured ones, and within 25% four times in five, though small ones can be far off."}, "notes": ["The gradients are for atoms at rest. Vzz is the tensor's principal value of largest size. A coupling is the size of eQVzz/h, for the isotope's tabulated quadrupole moment Q (Stone, IAEA, INDC(NDS)-0833, 2021). A site's number counts its element's sites in the structure's order.", "Spin–orbit coupling is left out, which can move the gradients at and beside I. In our tests it moved some heavy elements' by next to nothing, and Bi's in Bi₂Se₃ by over half.", "The remaining notes are on the crystal's structure and ground state.", "The gap of a halide in r²SCAN+rVV10 is typically 25 to 35% too narrow, by our tests.", "With spin–orbit coupling a gap in r²SCAN+rVV10 is usually too narrow, so it needn't be nearer the real one than the gap without."], "caution": "Some of these results are doubtful; see the notes after them.", "values": {"sites": {"K": {"Vzz_1e21_V_per_m2": -0.63, "asymmetry": 0.21, "isotope": "39K", "quadrupole_coupling_size_MHz": 0.92, "highest_NQR_line_MHz": 0.463}, "Na": {"Vzz_1e21_V_per_m2": 0.37, "asymmetry": 0.62, "isotope": "23Na", "quadrupole_coupling_size_MHz": 0.928, "highest_NQR_line_MHz": 0.493}, "Be": {"Vzz_1e21_V_per_m2": -0.036, "asymmetry": 0.83, "isotope": "9Be", "quadrupole_coupling_size_MHz": 0.046, "highest_NQR_line_MHz": 0.026}, "I1": {"Vzz_1e21_V_per_m2": 29.3, "asymmetry": 0.06, "Vzz_axis": "towards a neighbouring Be", "isotope": "127I", "quadrupole_coupling_size_MHz": 488, "highest_NQR_line_MHz": 146}, "I2": {"Vzz_1e21_V_per_m2": 32.1, "asymmetry": 0.24, "Vzz_axis": "towards a neighbouring Be", "isotope": "127I", "quadrupole_coupling_size_MHz": 534, "highest_NQR_line_MHz": 158}, "I3": {"Vzz_1e21_V_per_m2": 23.5, "asymmetry": 0.02, "Vzz_axis": "towards a neighbouring Be", "isotope": "127I", "quadrupole_coupling_size_MHz": 391, "highest_NQR_line_MHz": 117}}}, "structure": {"cell": {"a": 7.317, "b": 7.816, "c": 9.131, "beta": 107.72}, "sites": [["K", "2e", 0.2489, 0.25, 0.438], ["Na", "2e", 0.2688, 0.25, 0.9437], ["Be", "2e", 0.7165, 0.25, 0.8137], ["I", "2e", 0.9048, 0.25, 0.6353], ["I", "2e", 0.918, 0.25, 0.0762], ["I", "4f", 0.4961, 0.504, 0.2347]], "relaxed_in": "r²SCAN+rVV10", "starting_structure": "a calculated one from the Alexandria database"}, "ground_state": {"method": "r²SCAN+rVV10", "program": "dft", "energy_above_hull_meV_per_atom": 15, "magnetic_order": "none"}, "notes_on_the_results": {"notes": ["By Löwdin's projections, I1's p orbital along the axis of Vzz holds 1.62 electrons, and the two across it 1.90 each on average; I2's p orbital along the axis of Vzz holds 1.61 electrons, and the two across it 1.90 each on average; I3's p orbital along the axis of Vzz holds 1.61 electrons, and the two across it 1.89 each on average. These counts move charge from anions to cations, so they compare only between sites with like neighbours, and to about 0.03 electron. In our tests such counts followed large changes of a gradient, but not always those of about 10%.", "Where the asymmetry is near 1, Vzz's sign and axis say little."]}, "run_times": {"this_property": ["r²SCAN+rVV10 single point with electric field gradients (14 atoms, 80 k-points): 13 s on 16 vCPUs (Intel Xeon).", "r²SCAN+rVV10 single point (14 atoms, 80 k-points): 13 s on 16 vCPUs (Intel Xeon).", "Together these used 6.9 vCPU-minutes."]}}